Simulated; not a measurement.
{"material": "amorphous SiO₂/largely crystalline HfO₂ with an oxide layer of 75% Sr and 25% Ta", "family": "dipole layers between amorphous silica and largely crystalline hafnia", "design": {"dopant": "Sr", "codopant": "Ta", "share": 25}, "added_cations_1e14_per_cm2": {"Sr": 5.44, "Ta": 1.81}, "method": "Learned potentials made this structure. NEP89 quenched the two films, and PET-MAD relaxed them, and then, with every mass set to 25 u, melted the middle of the stack at 5000 K, held it at 3200 K for 4.5 ps, cooled it to 1400 K in 9 ps and then to 100 K, and relaxed it. r²SCAN at 500 eV (PAW, Γ point, dipole correction) then relaxed it for up to 12 steps, towards 0.12 eV/Å. Atoms tagged 0 stayed where the potentials put them, and those tagged 2 moved as one body. The undoped stacks' and crystalline oxides' values were calculated beforehand in the DFT code, with the same PAW files. A threshold shift is the vacuum step of a blank, which is the same stack with a layer of HfO₂, less this stack's.", "check_against_measurements": "This method missed its check: for six elements, differences between mean shifts were 0.32 V off, where 0.25 was allowed and predicting no change gives 0.44. That supports a large change's direction, and not its size. The other quantities are unchecked. Measured with Sr alone, in other stacks: the most negative of five caps of unknown dose (Kirsch et al., Applied Physics Letters, 2008), whose shifts were 0.25 to 0.6 V in size (Sivasubramani et al., VLSI Symposium 2007).", "limits": "There is no silicon channel, gate metal or fixed charge, and the layer was put at the interface by hand. The potentials have no explicit long-range electrostatics. PET-MAD's energies favour large dipoles more than r²SCAN's do, so it probably exaggerates differences between layers. The slab's free faces can set its gap. The melt's height is fixed by an assumed volume for each oxide, which the added thickness mostly repeats.", "note": "This is one small glass. Its step scatters from glass to glass by 0.6 to 1.2 V, depending on the layer, so only the mean of many is a prediction. A state's shares are as the DFT code divides it among the atoms, and another division would give other shares.", "zero_of_the_shifts": "The blank only adds HfO₂ to HfO₂, which should shift nothing, yet its vacuum step lies 0.26 ± 0.05 V from that of the stack with no layer, for an unknown cause. So the zero of these shifts is unsure by about that much, and those from the blank were mostly more negative than the measured ones.", "threshold_shift_of_all_cells_V": {"mean": -0.908, "standard_error": 0.078, "cells": 128, "mean_from_the_stack_with_no_layer": -0.643}, "r2SCAN": {"vacuum_step_hafnia_less_silica_eV": -0.074, "slab_gap_eV": 4.055, "highest_filled_state_shares": {"Si": 0.0, "O": 0.95, "Hf": 0.04, "Sr": 0.0, "Ta": 0.0}, "lowest_empty_state_shares": {"Si": 0.11, "O": 0.66, "Hf": 0.01, "Sr": 0.22, "Ta": 0.0}, "threshold_shift_V": -1.318, "largest_force_left_eV_per_angstrom": 0.514, "dopants": {"Sr": {"effective_coordination_number": 5.09, "oxygen_bond_angstrom": 2.495, "share_of_its_oxygens_on_Si": 0.3, "share_of_its_oxygens_on_Hf": 0.55}, "Ta": {"effective_coordination_number": 4.55, "oxygen_bond_angstrom": 1.905, "share_of_its_oxygens_on_Si": 0.1, "share_of_its_oxygens_on_Hf": 0.6}}, "Si_O_Si_bridges": 46, "oxygens_on_one_Si": 4, "O_O_bonds": 0}, "structure_from_the_learned_potentials": {"cell_angstrom": [10.5, 10.5, 29.0], "elements": "Si O O O O O O O O O Si Si O Si O O O O O Si O O Si Si Si O O Si O O O O O Si Si Si Si O O O Si O Si O O Si O Si O O O O O O O Si Si O O Si O Si Si O O Si O O O O O Si Hf Hf O Hf Hf O O O Hf O Hf O O O O O O O O O O O Hf Hf O O O O O O O O O O O Hf O O O Hf O Hf Hf O Hf O O Hf O Hf Hf O O Hf O O Hf O O Hf Hf O Hf O O O Hf O Hf O O Hf Sr Sr Ta O O O Sr Ta O Sr O O O O O Sr O Sr O", "tags": "0100100000001111101000011001101000111101010101101010101100100110000111101112121222122222222111221122211212211212121112121222111221112121111212211111111111111111111", "positions_angstrom": [[1.001, 0.464, 6.231], [0.767, 9.176, 10.109], [0.733, 9.462, 5.604], [10.414, 1.648, 5.89], [2.709, 8.643, 11.803], [9.079, 9.995, 8.568], [3.467, 5.588, 7.443], [7.79, 6.24, 5.243], [2.524, 7.428, 5.618], [0.857, 7.606, 7.556], [3.625, 1.691, 6.695], [9.263, 5.832, 5.826], [0.322, 3.318, 10.487], [4.072, 9.424, 11.535], [7.312, 4.148, 12.375], [9.332, 2.337, 12.466], [7.148, 6.627, 11.667], [1.061, 4.887, 7.792], [0.634, 9.937, 12.873], [0.24, 6.236, 8.186], [2.949, 3.075, 7.181], [9.174, 3.035, 7.922], [0.988, 7.881, 5.953], [7.9, 5.239, 11.318], [1.838, 3.722, 10.901], [4.939, 6.402, 5.295], [7.831, 2.153, 5.865], [9.675, 2.228, 10.871], [0.201, 6.354, 9.767], [4.55, 7.909, 7.375], [4.817, 1.761, 10.28], [6.599, 3.22, 7.922], [0.977, 0.293, 7.837], [2.572, 4.368, 8.056], [8.246, 3.213, 13.346], [0.086, 10.311, 9.153], [0.321, 6.073, 11.353], [7.414, 8.999, 10.426], [10.41, 6.859, 5.233], [5.342, 8.512, 12.043], [3.802, 6.824, 6.41], [8.224, 2.375, 10.14], [9.294, 2.764, 6.299], [7.769, 4.799, 9.747], [5.089, 1.95, 6.027], [6.386, 7.851, 10.962], [2.768, 4.074, 9.618], [7.906, 3.385, 8.9], [2.612, 2.526, 11.676], [3.947, 0.714, 7.928], [8.857, 1.202, 18.156], [9.305, 6.053, 7.45], [10.354, 0.904, 10.316], [6.349, 5.993, 7.405], [0.439, 7.47, 12.109], [4.162, 1.932, 11.789], [7.565, 9.588, 8.899], [6.233, 4.165, 5.468], [1.593, 5.113, 11.72], [6.339, 5.727, 5.798], [6.504, 0.295, 8.673], [4.949, 0.553, 9.184], [1.071, 8.927, 11.732], [2.498, 0.951, 5.783], [7.126, 8.416, 7.88], [6.422, 2.822, 6.336], [9.533, 4.225, 5.573], [9.437, 5.371, 11.773], [5.621, 7.2, 9.692], [4.954, 2.694, 12.888], [4.394, 9.743, 9.981], [5.906, 7.376, 8.11], [1.947, 2.629, 19.669], [8.894, 2.639, 19.641], [5.313, 4.006, 18.215], [8.873, 6.938, 23.338], [5.357, 7.953, 19.636], [1.87, 8.192, 21.754], [3.631, 9.335, 20.037], [1.873, 0.217, 21.948], [3.622, 9.604, 22.238], [5.372, 8.192, 21.756], [7.009, 5.272, 18.354], [0.125, 5.788, 23.762], [3.622, 2.981, 23.709], [8.872, 5.465, 21.952], [0.122, 8.228, 23.71], [5.371, 2.941, 21.752], [7.118, 2.98, 23.708], [7.122, 8.23, 23.713], [3.624, 0.541, 23.762], [1.895, 9.355, 18.13], [3.841, 2.391, 15.45], [0.1, 9.303, 20.082], [3.623, 4.353, 22.237], [0.122, 9.603, 22.24], [7.316, 0.022, 16.216], [7.104, 6.775, 19.762], [0.123, 2.98, 23.707], [7.121, 0.541, 23.767], [1.873, 2.943, 21.752], [7.145, 9.302, 20.018], [0.119, 4.058, 20.09], [3.623, 5.79, 23.765], [1.856, 4.062, 18.183], [8.872, 8.192, 21.756], [5.374, 0.216, 21.948], [0.062, 10.448, 18.241], [3.616, 10.072, 16.094], [5.371, 5.467, 21.949], [3.642, 6.806, 19.963], [7.122, 9.603, 22.242], [2.319, 1.689, 17.673], [1.874, 6.937, 23.336], [5.392, 2.577, 19.635], [1.081, 2.863, 15.316], [7.086, 0.05, 18.207], [8.871, 0.216, 21.953], [0.155, 0.193, 16.25], [5.373, 1.688, 23.336], [8.79, 6.426, 17.837], [8.872, 1.688, 23.337], [5.372, 6.938, 23.338], [7.121, 5.791, 23.762], [3.587, 4.062, 20.124], [3.7, 0.085, 18.14], [7.18, 4.063, 20.051], [0.123, 0.54, 23.763], [1.874, 1.69, 23.336], [1.972, 6.609, 18.111], [0.06, 6.816, 19.785], [1.885, 7.998, 19.667], [7.121, 4.354, 22.237], [5.403, 1.268, 17.953], [0.123, 4.353, 22.237], [3.631, 1.493, 19.824], [8.947, 3.912, 18.052], [8.96, 9.152, 18.011], [8.827, 7.92, 19.596], [1.875, 5.468, 21.946], [0.129, 5.359, 18.396], [3.618, 8.231, 23.708], [8.872, 2.942, 21.754], [3.652, 5.339, 18.521], [1.892, 0.623, 14.536], [5.496, 0.717, 14.867], [2.49, 3.231, 16.384], [5.252, 6.546, 17.999], [7.378, 2.303, 14.328], [0.284, 1.51, 19.621], [3.396, 7.752, 16.379], [8.888, 5.618, 15.738], [7.112, 1.532, 19.821], [5.392, 4.135, 14.74], [3.418, 4.98, 16.304], [4.009, 0.34, 12.378], [0.163, 5.418, 16.342], [9.034, 4.215, 14.394], [5.326, 9.208, 18.067], [9.208, 2.238, 16.068], [7.12, 5.049, 16.268], [9.08, 9.311, 15.2], [8.666, 7.088, 14.759]]}, "structure_after_r2SCAN": {"cell_angstrom": [10.5, 10.5, 29.0], "elements": "Si O O O O O O O O O Si Si O Si O O O O O Si O O Si Si Si O O Si O O O O O Si Si Si Si O O O Si O Si O O Si O Si O O O O O O O Si Si O O Si O Si Si O O Si O O O O O Si Hf Hf O Hf Hf O O O Hf O Hf O O O O O O O O O O O Hf Hf O O O O O O O O O O O Hf O O O Hf O Hf Hf O Hf O O Hf O Hf Hf O O Hf O O Hf O O Hf Hf O Hf O O O Hf O Hf O O Hf Sr Sr Ta O O O Sr Ta O Sr O O O O O Sr O Sr O", "tags": "0100100000001111101000011001101000111101010101101010101100100110000111101112121222122222222111221122211212211212121112121222111221112121111212211111111111111111111", "positions_angstrom": [[1.001, 0.464, 6.231], [0.816, 9.116, 10.015], [0.733, 9.462, 5.604], [10.414, 1.648, 5.89], [2.759, 8.926, 11.856], [9.079, 9.995, 8.568], [3.467, 5.588, 7.443], [7.79, 6.24, 5.243], [2.524, 7.428, 5.618], [0.857, 7.606, 7.556], [3.625, 1.691, 6.695], [9.263, 5.832, 5.826], [0.275, 3.309, 10.434], [4.186, 9.569, 11.546], [7.446, 4.086, 12.362], [9.334, 2.117, 12.362], [7.147, 6.608, 11.681], [1.061, 4.887, 7.792], [0.509, 9.888, 12.716], [0.24, 6.236, 8.186], [2.949, 3.075, 7.181], [9.174, 3.035, 7.922], [0.988, 7.881, 5.953], [7.944, 5.229, 11.341], [1.812, 3.637, 10.869], [4.939, 6.402, 5.295], [7.831, 2.153, 5.865], [9.678, 2.158, 10.792], [0.251, 6.342, 9.766], [4.55, 7.909, 7.375], [4.845, 1.832, 10.182], [6.599, 3.22, 7.922], [0.977, 0.293, 7.837], [2.572, 4.368, 8.056], [8.32, 3.036, 13.265], [0.101, 10.274, 9.118], [0.4, 6.034, 11.344], [7.431, 8.976, 10.423], [10.41, 6.859, 5.233], [5.373, 8.54, 12.03], [3.802, 6.824, 6.41], [8.214, 2.312, 10.082], [9.294, 2.764, 6.299], [7.82, 4.787, 9.763], [5.089, 1.95, 6.027], [6.393, 7.828, 10.958], [2.753, 4.08, 9.615], [7.906, 3.385, 8.9], [2.554, 2.364, 11.533], [3.947, 0.714, 7.928], [9.2, 0.661, 17.794], [9.305, 6.053, 7.45], [10.42, 0.868, 10.262], [6.349, 5.993, 7.405], [0.707, 7.426, 12.068], [4.195, 2.083, 11.684], [7.565, 9.588, 8.899], [6.233, 4.165, 5.468], [1.594, 4.999, 11.746], [6.339, 5.727, 5.798], [6.504, 0.295, 8.673], [4.964, 0.586, 9.164], [1.119, 8.939, 11.627], [2.498, 0.951, 5.783], [7.126, 8.416, 7.88], [6.422, 2.822, 6.336], [9.533, 4.225, 5.573], [9.466, 5.484, 11.782], [5.623, 7.19, 9.689], [4.853, 3.202, 12.519], [4.435, 9.778, 9.973], [5.906, 7.376, 8.11], [2.3, 1.982, 19.32], [9.206, 2.058, 19.282], [5.654, 3.419, 17.775], [9.202, 6.292, 22.989], [5.7, 7.36, 19.289], [2.199, 7.546, 21.404], [3.935, 8.708, 19.65], [2.202, -0.429, 21.599], [3.951, 8.958, 21.888], [5.701, 7.546, 21.406], [7.328, 4.713, 18.041], [0.454, 5.142, 23.412], [3.951, 2.335, 23.359], [9.202, 4.819, 21.603], [0.452, 7.582, 23.361], [5.7, 2.295, 21.403], [7.447, 2.334, 23.359], [7.451, 7.584, 23.364], [3.953, -0.105, 23.413], [2.142, 8.732, 17.764], [4.021, 1.988, 15.05], [0.42, 8.699, 19.729], [3.952, 3.707, 21.888], [0.452, 8.956, 21.891], [7.729, -0.418, 15.852], [7.451, 6.164, 19.469], [0.452, 2.333, 23.357], [7.45, -0.106, 23.418], [2.202, 2.296, 21.403], [7.472, 8.692, 19.713], [0.41, 3.418, 19.761], [3.952, 5.144, 23.415], [2.161, 3.48, 17.909], [9.201, 7.546, 21.406], [5.703, -0.43, 21.599], [0.319, 9.84, 17.878], [3.82, 9.386, 15.754], [5.7, 4.821, 21.6], [3.967, 6.202, 19.647], [7.451, 8.957, 21.893], [2.662, 1.127, 17.26], [2.203, 6.291, 22.986], [5.685, 1.975, 19.221], [1.244, 2.351, 15.052], [7.429, -0.547, 17.863], [9.2, -0.43, 21.604], [0.421, -0.497, 15.864], [5.702, 1.042, 22.986], [9.187, 5.894, 17.593], [9.201, 1.042, 22.988], [5.701, 6.292, 22.989], [7.45, 5.145, 23.413], [3.963, 3.428, 19.743], [4.019, -0.608, 17.748], [7.492, 3.427, 19.687], [0.452, -0.106, 23.413], [2.203, 1.043, 22.986], [2.244, 6.008, 17.87], [0.388, 6.2, 19.553], [2.205, 7.413, 19.358], [7.45, 3.707, 21.888], [5.683, 0.678, 17.487], [0.452, 3.707, 21.887], [3.962, 0.842, 19.428], [9.27, 3.368, 17.69], [9.201, 8.602, 17.74], [9.151, 7.329, 19.303], [2.204, 4.821, 21.596], [0.458, 4.762, 18.178], [3.948, 7.585, 23.358], [9.201, 2.296, 21.404], [3.998, 4.803, 18.184], [2.189, 0.188, 14.342], [5.731, 0.286, 14.91], [2.684, 2.754, 16.07], [5.622, 5.945, 17.746], [7.373, 2.122, 14.159], [0.632, 0.896, 19.242], [2.44, 7.107, 15.8], [9.298, 5.302, 15.569], [7.402, 0.915, 19.406], [5.554, 3.925, 14.645], [3.575, 4.536, 16.017], [4.28, 0.499, 12.343], [0.591, 4.98, 16.088], [9.317, 3.867, 14.24], [5.731, 8.671, 17.756], [9.423, 1.703, 15.72], [7.475, 4.794, 15.964], [9.307, 9.051, 14.408], [9.355, 6.799, 14.604]]}, "run_times": ["melt and quench of 2 cells with the learned potential PET-MAD, 64 runs (163 atoms): 2,571 to 5,003 s each on 4 vCPUs (AMD EPYC, Intel Xeon).", "r²SCAN relaxation, 128 runs (163 atoms): 130 to 856 s each on 16 vCPUs (AMD EPYC, Intel Xeon).", "HSE06 single point, 4 runs (163 atoms): 419 to 709 s each on 16 vCPUs (AMD EPYC, Intel Xeon)."]}